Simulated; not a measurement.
{"formula": "Zr4RuPd", "space_group": "Cmmm", "property": "Mössbauer parameters", "of": {"nucleus": "99Ru"}, "method": {"name": "r²SCAN", "program": "dft", "known_error": "In our tests its isomer shifts missed 11 measured ones by 0.06 mm/s on average, of a range of 1.9."}, "notes": ["The parameters are for atoms at rest. Velocities are for the γ ray of 89.4 keV. The coupling is eQVzz, for the excited level's tabulated quadrupole moment Q of +231 mb (Stone, IAEA, INDC(NDS)-0833, 2021).", "The isomer shift is against Ru metal, from the density at the nucleus by a straight line that is fitted to the measured shifts of 11 sites. Four of those are complex ions, which we calculated in salts of our own choice. We haven't compared this nucleus's calculated couplings with measured ones."], "values": {"sites": {"Ru": {"isomer_shift_mm_per_s": 0.1, "quadrupole_coupling_mm_per_s": -0.41, "Vzz_1e21_V_per_m2": -5.34, "asymmetry": 0.06, "Vzz_axis": "along b"}}}, "structure": {"cell": {"a": 4.683, "b": 10.728, "c": 4.665}, "sites": [["Zr", "4i", 0, 0.3445, 0], ["Zr", "4j", 0, 0.1527, 0.5], ["Ru", "2a", 0, 0, 0], ["Pd", "2c", 0.5, 0, 0.5]], "relaxed_in": "r²SCAN", "starting_structure": "a calculated one from the Open Quantum Materials Database"}, "ground_state": {"method": "r²SCAN", "program": "dft", "energy_above_hull_meV_per_atom": 38, "magnetic_order": "none"}, "notes_on_the_results": {"notes": ["By Löwdin's projections, Ru's d orbitals hold 7.49 electrons, and dxy + dx²−y² − (dxz + dyz)/2 − dz² is +0.06, with z along the axis of Vzz. These counts move charge from anions to cations, so they compare only between sites with like neighbours, and to about 0.03 electron. A positive imbalance makes Vzz more positive, but uneven p orbitals, which aren't counted, often outweigh it."]}, "run_times": {"this_property": ["r²SCAN single point with electric field gradients (6 atoms, 3,456 k-points): 12 s on 16 vCPUs (AMD EPYC).", "r²SCAN single point with electric field gradients (6 atoms, 1,512 k-points): 29 s on 4 vCPUs (Intel Xeon).", "r²SCAN single point (6 atoms, 864 k-points): 26 s on 4 vCPUs (Intel Xeon).", "Together these used 6.9 vCPU-minutes."]}}